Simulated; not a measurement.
{"material": "amorphous SiO₂/largely crystalline HfO₂ with an oxide layer of 75% Ca and 25% V", "family": "dipole layers between amorphous silica and largely crystalline hafnia", "design": {"dopant": "Ca", "codopant": "V", "share": 25}, "added_cations_1e14_per_cm2": {"Ca": 5.44, "V": 1.81}, "method": "Learned potentials made this structure. NEP89 quenched the two films, and PET-MAD relaxed them, and then, with every mass set to 25 u, melted the middle of the stack at 5000 K, held it at 3200 K for 4.5 ps, cooled it to 1400 K in 9 ps and then to 100 K, and relaxed it. r²SCAN at 500 eV (PAW, Γ point, dipole correction) then relaxed it for up to 12 steps, towards 0.12 eV/Å. Atoms tagged 0 stayed where the potentials put them, and those tagged 2 moved as one body. The undoped stacks' and crystalline oxides' values were calculated beforehand in the DFT code, with the same PAW files. A threshold shift is the vacuum step of a blank, which is the same stack with a layer of HfO₂, less this stack's.", "check_against_measurements": "This method missed its check: for six elements, differences between mean shifts were 0.32 V off, where 0.25 was allowed and predicting no change gives 0.44. That supports a large change's direction, and not its size. The other quantities are unchecked. No measured shift was compared for Ca. No measured shift was compared for V.", "limits": "There is no silicon channel, gate metal or fixed charge, and the layer was put at the interface by hand. The potentials have no explicit long-range electrostatics. PET-MAD's energies favour large dipoles more than r²SCAN's do, so it probably exaggerates differences between layers. The slab's free faces can set its gap. The melt's height is fixed by an assumed volume for each oxide, which the added thickness mostly repeats.", "note": "This is one small glass. Its step scatters from glass to glass by 0.6 to 1.2 V, depending on the layer, so only the mean of many is a prediction. A state's shares are as the DFT code divides it among the atoms, and another division would give other shares.", "zero_of_the_shifts": "The blank only adds HfO₂ to HfO₂, which should shift nothing, yet its vacuum step lies 0.26 ± 0.05 V from that of the stack with no layer, for an unknown cause. So the zero of these shifts is unsure by about that much, and those from the blank were mostly more negative than the measured ones.", "threshold_shift_of_all_cells_V": {"mean": -0.585, "standard_error": 0.078, "cells": 127, "mean_from_the_stack_with_no_layer": -0.326}, "r2SCAN": {"vacuum_step_hafnia_less_silica_eV": -0.549, "slab_gap_eV": 2.832, "highest_filled_state_shares": {"O": 0.95, "Si": 0.0, "Hf": 0.04, "Ca": 0.0, "V": 0.0}, "lowest_empty_state_shares": {"O": 0.27, "Si": 0.0, "Hf": 0.02, "Ca": 0.02, "V": 0.7}, "threshold_shift_V": -1.095, "largest_force_left_eV_per_angstrom": 0.692, "dopants": {"Ca": {"effective_coordination_number": 4.54, "oxygen_bond_angstrom": 2.329, "share_of_its_oxygens_on_Si": 0.32, "share_of_its_oxygens_on_Hf": 0.55}, "V": {"effective_coordination_number": 3.96, "oxygen_bond_angstrom": 1.739, "share_of_its_oxygens_on_Si": 0.0, "share_of_its_oxygens_on_Hf": 0.62}}, "Si_O_Si_bridges": 46, "oxygens_on_one_Si": 4, "O_O_bonds": 0}, "structure_from_the_learned_potentials": {"cell_angstrom": [10.5, 10.5, 29.0], "elements": "O Si Si O O Si Si O O Si O O Si O O O O O Si O O O O O O O O O Si O O Si O O O Si Si O O O Si O O O Si O O Si O O Si Si Si O Si O O O O Si O O Si Si Si O Si Si O O O O O O Hf O Hf Hf O O O O Hf Hf O Hf O O O O O O Hf Hf O O Hf Hf O O Hf O O Hf Hf O O O O Hf Hf O O Hf O O Hf O O O O O Hf O O Hf O Hf O Hf O O O O Hf O O O Hf O O O O Hf O Ca O Ca V Ca O Ca O Ca O O O O V O Ca O O", "tags": "0111010000010110100011110101010100000000111101111010001110010101110110011122112221212211122212112211221222211112112111221212121112222212112211211111111111111111111", "positions_angstrom": [[0.079, 10.281, 7.727], [7.219, 1.608, 11.651], [6.673, 6.108, 10.252], [1.035, 3.56, 9.892], [1.404, 2.57, 7.523], [6.65, 3.19, 9.15], [5.028, 10.358, 7.092], [2.867, 2.865, 5.413], [10.083, 4.404, 7.747], [9.795, 4.608, 6.136], [2.537, 8.238, 8.496], [7.588, 2.584, 10.344], [1.362, 2.436, 5.902], [0.78, 7.53, 12.409], [3.659, 1.036, 10.654], [9.0, 10.304, 5.568], [6.346, 7.61, 9.654], [5.268, 10.115, 8.671], [1.043, 3.939, 8.323], [8.203, 4.44, 5.784], [8.56, 9.233, 9.408], [5.709, 5.822, 11.56], [10.182, 2.436, 12.002], [0.728, 8.907, 10.196], [4.459, 1.349, 6.788], [0.42, 10.284, 12.306], [0.972, 0.906, 5.512], [3.966, 5.316, 9.732], [0.024, 10.211, 6.09], [0.621, 4.889, 12.079], [4.045, 9.175, 6.558], [3.643, 2.066, 11.985], [6.815, 3.069, 7.567], [0.403, 8.743, 5.568], [2.076, 5.134, 7.928], [9.358, 0.05, 8.78], [3.682, 5.298, 8.15], [0.218, 3.483, 5.375], [10.279, 6.094, 5.686], [7.656, 1.917, 5.449], [4.261, 5.078, 11.306], [3.052, 5.847, 12.101], [8.247, 6.56, 10.583], [2.13, 2.626, 12.161], [0.621, 7.326, 6.309], [5.307, 2.306, 9.298], [4.215, 1.229, 13.21], [5.042, 0.815, 9.818], [7.503, 8.567, 11.927], [2.228, 7.192, 6.098], [1.314, 9.022, 11.737], [4.264, 2.882, 6.259], [7.805, 0.562, 6.313], [8.265, 0.832, 7.858], [9.947, 0.88, 11.577], [6.13, 0.483, 10.998], [6.614, 4.801, 9.34], [6.435, 10.212, 6.309], [4.238, 3.925, 7.517], [1.502, 6.208, 11.717], [4.31, 6.599, 7.397], [1.36, 6.452, 10.12], [3.308, 7.849, 7.107], [0.879, 3.387, 11.494], [1.161, 7.749, 9.156], [10.034, 0.894, 9.96], [7.058, 3.302, 5.996], [7.712, 8.254, 10.387], [4.408, 3.518, 11.685], [5.545, 3.432, 5.38], [0.199, 7.421, 7.893], [8.442, 0.594, 11.992], [9.675, 7.4, 19.964], [7.166, 2.253, 17.825], [4.17, 3.899, 22.099], [0.288, 3.902, 23.574], [5.515, 9.183, 19.463], [2.992, 7.389, 18.192], [5.586, 5.654, 21.616], [3.056, 5.648, 21.811], [2.73, 0.397, 23.622], [6.851, 0.186, 19.207], [6.834, 2.148, 23.2], [0.589, 5.662, 19.551], [8.307, 5.649, 21.812], [6.835, 9.147, 23.2], [1.66, 0.372, 19.243], [1.938, 5.606, 17.945], [4.464, 0.278, 16.195], [7.979, 7.397, 23.623], [5.539, 3.902, 23.572], [5.583, 2.152, 21.614], [3.126, 3.958, 18.412], [1.585, 9.146, 23.201], [8.99, 0.489, 16.161], [9.675, 3.891, 19.972], [1.585, 5.648, 23.202], [4.172, 7.399, 22.101], [9.339, 9.176, 18.144], [3.931, 9.31, 18.154], [1.585, 2.148, 23.2], [0.289, 0.401, 23.573], [1.423, 8.599, 17.664], [9.422, 3.899, 22.1], [9.421, 7.4, 22.1], [0.288, 7.403, 23.576], [0.334, 2.152, 21.616], [7.515, 5.812, 14.551], [9.701, 0.478, 19.929], [8.415, 7.328, 18.298], [5.796, 5.656, 19.475], [3.057, 9.148, 21.812], [8.931, 4.044, 16.198], [8.395, 3.926, 18.29], [7.98, 0.397, 23.622], [9.645, 5.667, 18.15], [8.501, 0.624, 18.066], [4.421, 3.936, 19.975], [2.73, 7.395, 23.624], [3.056, 2.15, 21.81], [6.879, 7.473, 19.619], [8.306, 9.149, 21.812], [2.826, 0.635, 17.519], [2.731, 3.898, 23.625], [3.968, 7.696, 16.156], [9.42, 0.399, 22.098], [4.515, 0.455, 20.042], [5.738, 2.074, 19.399], [6.306, 8.605, 17.306], [4.17, 0.399, 22.099], [5.538, 0.403, 23.572], [0.336, 5.653, 21.617], [8.307, 2.15, 21.81], [5.538, 7.402, 23.575], [0.49, 9.12, 19.449], [0.335, 9.152, 21.616], [1.701, 7.411, 19.826], [1.728, 3.902, 19.879], [6.835, 5.648, 23.201], [5.585, 9.152, 21.617], [4.358, 7.332, 19.859], [6.897, 3.915, 19.696], [7.981, 3.898, 23.624], [0.609, 2.157, 19.531], [5.708, 9.136, 14.672], [8.749, 6.814, 12.814], [1.802, 2.528, 17.718], [4.925, 9.491, 12.506], [5.011, 9.108, 16.214], [5.832, 6.28, 16.076], [10.136, 5.841, 14.451], [10.451, 9.233, 16.064], [4.484, 5.547, 17.867], [0.047, 2.155, 15.97], [9.73, 2.268, 18.062], [7.145, 5.64, 17.789], [1.517, 0.434, 16.112], [6.772, 2.295, 12.981], [8.92, 5.681, 15.53], [8.865, 7.325, 16.261], [5.844, 1.467, 14.751], [2.862, 9.029, 11.952], [4.298, 2.262, 17.968]]}, "structure_after_r2SCAN": {"cell_angstrom": [10.5, 10.5, 29.0], "elements": "O Si Si O O Si Si O O Si O O Si O O O O O Si O O O O O O O O O Si O O Si O O O Si Si O O O Si O O O Si O O Si O O Si Si Si O Si O O O O Si O O Si Si Si O Si Si O O O O O O Hf O Hf Hf O O O O Hf Hf O Hf O O O O O O Hf Hf O O Hf Hf O O Hf O O Hf Hf O O O O Hf Hf O O Hf O O Hf O O O O O Hf O O Hf O Hf O Hf O O O O Hf O O O Hf O O O O Hf O Ca O Ca V Ca O Ca O Ca O O O O V O Ca O O", "tags": "0111010000010110100011110101010100000000111101111010001110010101110110011122112221212211122212112211221222211112112111221212121112222212112211211111111111111111111", "positions_angstrom": [[0.079, 10.281, 7.727], [7.223, 1.704, 11.673], [6.628, 6.17, 10.076], [1.006, 3.616, 9.897], [1.404, 2.57, 7.523], [6.669, 3.206, 9.143], [5.028, 10.358, 7.092], [2.867, 2.865, 5.413], [10.083, 4.404, 7.747], [9.795, 4.608, 6.136], [2.537, 8.238, 8.496], [7.614, 2.65, 10.344], [1.362, 2.436, 5.902], [0.906, 7.59, 12.441], [3.639, 1.113, 10.588], [9.0, 10.304, 5.568], [6.275, 7.623, 9.417], [5.268, 10.115, 8.671], [1.043, 3.939, 8.323], [8.203, 4.44, 5.784], [8.5, 9.283, 9.417], [5.75, 5.878, 11.468], [10.169, 2.484, 11.981], [0.705, 8.91, 10.193], [4.459, 1.349, 6.788], [0.406, 10.322, 12.282], [0.972, 0.906, 5.512], [3.991, 5.378, 9.714], [0.024, 10.211, 6.09], [0.646, 4.932, 12.147], [4.045, 9.175, 6.558], [3.642, 2.157, 11.906], [6.815, 3.069, 7.567], [0.403, 8.743, 5.568], [2.076, 5.134, 7.928], [9.358, 0.05, 8.78], [3.682, 5.298, 8.15], [0.218, 3.483, 5.375], [10.279, 6.094, 5.686], [7.656, 1.917, 5.449], [4.271, 5.145, 11.281], [3.082, 5.891, 12.105], [8.128, 6.714, 10.539], [2.143, 2.706, 12.102], [0.621, 7.326, 6.309], [5.323, 2.337, 9.272], [4.243, 1.382, 13.135], [5.04, 0.855, 9.802], [7.045, 8.681, 11.758], [2.228, 7.192, 6.098], [1.322, 9.063, 11.734], [4.264, 2.882, 6.259], [7.805, 0.562, 6.313], [8.265, 0.832, 7.858], [9.941, 0.92, 11.579], [6.118, 0.621, 11.007], [6.632, 4.825, 9.253], [6.435, 10.212, 6.309], [4.238, 3.925, 7.517], [1.506, 6.259, 11.742], [4.31, 6.599, 7.397], [1.363, 6.457, 10.134], [3.308, 7.849, 7.107], [0.864, 3.449, 11.5], [1.158, 7.752, 9.169], [10.009, 0.909, 9.959], [7.058, 3.302, 5.996], [7.522, 8.341, 10.282], [4.442, 3.59, 11.618], [5.545, 3.432, 5.38], [0.199, 7.421, 7.893], [8.428, 0.646, 12.015], [8.481, 8.434, 19.881], [5.973, 3.279, 17.818], [2.973, 4.963, 22.04], [-0.909, 4.966, 23.515], [4.324, 10.247, 19.441], [1.799, 8.43, 18.132], [4.388, 6.718, 21.557], [1.859, 6.713, 21.752], [1.533, 1.462, 23.563], [5.681, 1.27, 19.28], [5.636, 3.212, 23.141], [-0.63, 6.722, 19.466], [7.11, 6.714, 21.752], [5.637, 10.212, 23.141], [0.489, 1.416, 19.128], [0.727, 6.662, 17.889], [3.501, 1.206, 16.077], [6.782, 8.462, 23.564], [4.342, 4.966, 23.512], [4.386, 3.216, 21.555], [1.922, 5.005, 18.344], [0.388, 10.211, 23.142], [7.629, 1.516, 16.104], [8.484, 4.987, 19.888], [0.387, 6.712, 23.143], [2.974, 8.463, 22.042], [8.171, 10.245, 18.093], [2.75, 10.368, 18.082], [0.387, 3.212, 23.14], [-0.908, 1.466, 23.514], [0.216, 9.609, 17.598], [8.225, 4.963, 22.04], [8.224, 8.465, 22.041], [-0.909, 8.468, 23.517], [-0.863, 3.217, 21.557], [6.434, 6.656, 14.688], [8.534, 1.52, 19.886], [7.164, 8.432, 18.277], [4.592, 6.711, 19.431], [1.86, 10.212, 21.752], [7.778, 4.993, 16.235], [7.183, 4.951, 18.275], [6.783, 1.462, 23.563], [8.437, 6.748, 17.973], [7.289, 1.646, 18.101], [3.21, 4.977, 19.909], [1.532, 8.46, 23.565], [1.859, 3.215, 21.751], [5.692, 8.488, 19.66], [7.109, 10.214, 21.752], [1.705, 1.681, 17.433], [1.533, 4.962, 23.566], [2.852, 8.703, 16.17], [8.223, 1.464, 22.039], [3.298, 1.52, 19.97], [4.523, 3.135, 19.362], [5.215, 9.705, 17.48], [2.972, 1.464, 22.04], [4.341, 1.467, 23.513], [-0.862, 6.718, 21.558], [7.11, 3.214, 21.751], [4.341, 8.466, 23.516], [-0.674, 10.163, 19.39], [-0.862, 10.216, 21.556], [0.512, 8.461, 19.778], [0.524, 4.955, 19.806], [5.638, 6.712, 23.142], [4.388, 10.216, 21.558], [3.162, 8.397, 19.786], [5.688, 4.974, 19.66], [6.783, 4.962, 23.565], [-0.558, 3.193, 19.467], [4.924, 9.737, 14.883], [7.678, 6.745, 12.796], [0.603, 3.574, 17.636], [4.836, 9.736, 12.584], [3.957, 10.065, 16.247], [4.625, 7.202, 15.998], [9.063, 6.748, 14.622], [9.246, 10.252, 16.001], [3.28, 6.577, 17.816], [-1.122, 3.204, 15.957], [8.531, 3.266, 18.035], [5.952, 6.701, 17.754], [0.354, 1.47, 16.05], [6.845, 2.458, 12.992], [7.841, 6.703, 15.733], [7.656, 8.419, 16.23], [5.713, 1.897, 14.836], [2.874, 9.17, 11.879], [3.098, 3.296, 17.893]]}, "run_times": ["melt and quench of 2 cells with the learned potential PET-MAD, 64 runs (163 atoms): 2,409 to 5,309 s each on 4 vCPUs (AMD EPYC, Intel Xeon).", "r²SCAN relaxation, 127 runs (163 atoms): 123 to 1,104 s each on 16 vCPUs (AMD EPYC, Intel Xeon).", "HSE06 single point, 4 runs (163 atoms): 705 to 958 s each on 16 vCPUs (AMD EPYC, Intel Xeon)."]}